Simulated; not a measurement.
{"formula": "Gd2ReC2", "space_group": "Pnma", "property": "plasma frequency and Fermi velocity", "method": {"name": "r²SCAN", "program": "The DFT code and BoltzTraP2 26.3.1", "known_error": "In our tests on 28 metals, its plasma frequencies missed the measured ones by 13% in the median and were mostly too high, most of all in the magnets Fe and FeSn, at 1.7 and 2.6 times the measured."}, "notes": ["BoltzTraP2 interpolated the bands from 715 irreducible k-points. The sums over the Fermi surface are at 300 K, without spin–orbit coupling. The plasma frequency is Drude's, unscreened. All electrons are taken to have one mean free path λ, which isn't calculated. Correlations that make electrons heavier are left out.", "These are the figures of the magnetic order that is given, and can change much with that order.", "The remaining notes are on the crystal's structure and ground state.", "r²SCAN can choose the wrong magnetic order in a metal."], "values": {"plasma_frequency_eV": 1.73, "rms_fermi_velocity_1e5_m_per_s": 3.24, "resistivity_times_mean_free_path_1e-16_ohm_m2": 57.0, "lowest_plasma_frequency_eV": 1.34, "highest_plasma_frequency_eV": 1.93, "resistivity_times_mean_free_path_along_best_axis_1e-16_ohm_m2": 46.5, "resistivity_times_mean_free_path_along_worst_axis_1e-16_ohm_m2": 99.7}, "structure": {"cell": {"a": 6.6, "b": 5.206, "c": 9.922}, "sites": [["Gd", "4c", 0.0299, 0.25, 0.2142], ["Gd", "4c", 0.184, 0.25, 0.5524], ["Re", "4c", 0.2252, 0.25, 0.8628], ["C", "4c", 0.3186, 0.25, 0.0446], ["C", "4c", 0.4585, 0.25, 0.7411]], "relaxed_in": "r²SCAN", "starting_structure": "a calculated one from the Materials Project"}, "ground_state": {"method": "r²SCAN", "program": "dft", "energy_above_hull_meV_per_atom": 0, "magnetic_order": "antiferromagnetic"}, "notes_on_the_results": {"notes": ["The plasma frequency is 1.93 eV along a, 1.87 along c and 1.34 along b, with a root mean square of 1.73. On their own k-mesh, these sums have 0.19 states per eV and atom at the Fermi level.", "The resistivity times λ is 46.5 × 10⁻¹⁶ Ω m² along c, 47.5 along a and 99.7 along b, with a harmonic mean of 57.0."]}, "run_times": {"this_property": ["r²SCAN single point with band energies, 9 runs (20 atoms, 280 k-points, spin-polarised): from 75 s (bands at 52 k-points) to 4.4 min (bands at 320 k-points) on 16 vCPUs (AMD EPYC), summing to 25 min.", "BoltzTraP2, band interpolation and Boltzmann transport, 4 runs (20 atoms, 14 bands): from 4 s (52 irreducible k-points) to 8 s (715 irreducible k-points) on 4 vCPUs (AMD EPYC), summing to 21 s.", "Together these used 6.6 vCPU-hours."]}}